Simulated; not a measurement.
{"material": "amorphous Sn₃₁Ge₂₈In₂₂Ga₁₉ oxide", "nominal_atomic_percent": {"Ga": 6.8, "Ge": 10.02, "In": 7.87, "O": 64.22, "Sn": 11.09}, "how_its_cells_were_made": "The learned potential PET-MAD-S 1.6 cooled 6 melts of about 100 atoms (starting temperature 3400 to 3900 K) at 74 to 86 K/ps, with its pressure corrected to DFT's, to 45% of their starting temperature, and then to 300 K in a few ps. VASP, in r²SCAN+rVV10 without spin, then relaxed each glass's atoms and volume at 0 K. Springs kept the hot anions from pairing. So fast a quench leaves more disorder than a real glass has, and the composition may really crystallise or unmix.", "cell": "Number 5 of 6. One cell's values scatter about the glass's.", "atoms_in_the_cell": {"Ga": 6, "Ge": 10, "In": 8, "O": 63, "Sn": 11}, "structure": {"method": "A learned potential's quench, last relaxed in r²SCAN+rVV10 by our DFT code.", "cubic_cell_side_angstrom": 10.869, "positions_angstrom": {"Ga": [[5.18, 8.61, 2.92], [7.26, 4.65, 3.65], [1.35, 2.82, 0.32], [4.21, 4.08, 1.77], [8.19, 8.09, 3.14], [0.52, 1.2, 2.83]], "Ge": [[1.67, 9.82, 4.19], [9.85, 4.56, 1.88], [5.09, 2.51, 6.5], [4.59, 7.83, 6.87], [9.26, 7.2, 7.98], [0.73, 2.46, 8.36], [1.82, 2.25, 5.83], [8.86, 1.17, 0.9], [9.73, 9.19, 5.33], [5.81, 1.52, 1.29]], "In": [[1.18, 4.67, 4.06], [6.48, 4.97, 7.51], [7.43, 4.48, 0.07], [1.59, 5.97, 7.21], [2.13, 9.95, 7.34], [0.6, 5.7, 10.34], [4.12, 2.51, 9.65], [6.76, 10.22, 5.88]], "O": [[0.4, 3.65, 9.74], [8.14, 4.11, 2.1], [0.81, 2.51, 4.4], [5.54, 4.64, 3.17], [2.94, 10.24, 9.38], [0.35, 9.93, 8.68], [1.29, 9.06, 0.63], [5.73, 1.17, 5.49], [9.55, 5.48, 0.41], [3.13, 3.18, 0.46], [2.39, 5.62, 9.14], [7.75, 6.5, 3.97], [0.54, 3.78, 1.71], [10.01, 7.93, 3.89], [7.27, 0.59, 1.48], [10.76, 6.53, 8.56], [4.06, 9.33, 1.57], [9.87, 7.74, 6.39], [2.3, 0.46, 3.41], [7.59, 0.54, 8.7], [4.9, 0.84, 10.78], [3.07, 10.06, 5.38], [4.15, 7.12, 3.07], [8.05, 6.31, 7.09], [9.97, 1.77, 8.16], [5.18, 4.29, 9.25], [6.72, 8.22, 2.02], [6.4, 9.37, 10.17], [5.04, 4.26, 6.04], [6.67, 2.82, 7.34], [8.05, 4.39, 8.93], [5.39, 9.35, 7.15], [3.91, 5.69, 0.84], [5.49, 9.94, 4.07], [0.05, 5.25, 5.91], [5.2, 6.67, 8.08], [4.08, 1.84, 7.76], [3.48, 2.26, 5.27], [1.53, 3.5, 7.12], [3.72, 7.83, 10.38], [10.22, 5.37, 3.38], [8.72, 8.4, 9.17], [3.04, 4.44, 3.19], [1.16, 1.13, 1.06], [4.8, 1.69, 2.69], [9.68, 1.73, 2.31], [9.12, 8.25, 1.39], [0.56, 9.67, 5.62], [1.76, 1.62, 9.54], [1.13, 6.65, 1.33], [5.21, 7.05, 5.44], [6.6, 6.35, 10.59], [1.86, 8.33, 3.25], [8.15, 9.45, 4.45], [9.75, 0.02, 10.69], [8.04, 4.24, 5.22], [2.83, 7.93, 7.22], [8.86, 10.16, 6.67], [8.41, 2.49, 10.7], [0.07, 10.25, 3.17], [2.52, 5.68, 5.4], [5.78, 3.23, 0.82], [1.32, 1.04, 6.97]], "Sn": [[8.13, 2.44, 8.64], [9.2, 5.89, 5.26], [4.18, 0.59, 4.23], [4.27, 5.54, 4.48], [0.13, 8.39, 2.13], [7.52, 8.04, 0.13], [4.31, 6.0, 9.77], [1.16, 10.67, 10.41], [9.28, 10.43, 8.64], [4.52, 9.71, 10.47], [2.99, 7.48, 1.45]]}}, "density": {"method": "The volume that VASP's r²SCAN+rVV10 gave after the learned potential's quench.", "known_error": "It was 4% from the measured density (root mean square) in 45 oxide glasses and dense films.", "g_per_cm3": 5.66}, "thermal_conductivity": {"method": "Calculated by the harmonic theory of Allen and Feldman, in r²SCAN+rVV10 without spin, by our plane-wave PAW DFT code. That relaxed the cell's atoms again at its volume, to 0.003 eV/Å, and found its force constants by perturbation theory, at 500 eV and Γ. They were interpolated to 4×4×4 wavevectors, with the long-ranged forces of the Born charges. A mode's diffusivity sums its couplings to the others by the heat flux, and we gave that sum's delta function a Gaussian's standard deviation of 1.1 meV, which is four spacings of the lower half of the modes. The modes have Bose–Einstein statistics, and the structure is frozen at every temperature. Anharmonicity, the long free paths of sound waves, any electrons' heat and a film's interfaces are left out.", "known_error": "It usually reads low, and it failed its check on films. For about 55 bulk oxide glasses at room temperature, it gave a median 0.8 of the measured value, and 0.65 to 1.1 for eight in ten. About a quarter of those were measured as diffusivities, which we multiplied by our own heat capacities. For 19 oxide and nitride films the median was 0.8 too, but that range was 0.5 to 1.6, and it predicted the changes between one laboratory's films no better than assuming none. In–Zn and In–Ga–Zn oxides read 0.45 to 0.75, and no oxide of Hf or Zr could be checked. Other temperatures are nearly unchecked, and the cold values can be much lower still, as Si₃N₄'s was at 100 K.", "at_300_k_w_per_m_k": 0.732, "along_x_y_and_z_at_300_k_w_per_m_k": [0.775, 0.634, 0.788], "by_temperature_w_per_m_k": {"100 K": 0.421, "150 K": 0.546, "200 K": 0.631, "250 K": 0.69, "300 K": 0.732, "400 K": 0.786, "500 K": 0.816, "600 K": 0.834}}, "dielectric_response": {"method": "Perturbation theory in r²SCAN+rVV10 by our DFT code, on a shifted 2×2×2 mesh, with the ions' part from the harmonic modes at Γ. One soft mode can dominate that part in a cell.", "known_error": "These weren't themselves checked against measurements. In 356 oxide cells both constants were a median 2% above those of a method in VASP, whose static constant erred by about 25% against measured oxides. That one was 1.6 to 1.8 times too high for five of nine films with much La or Zr, and only 0.4 to 0.6 of the four highest measured constants, those of Nb₂O₅, SrTa₂O₆, LaLuO₃ and a bismuth borate.", "electronic_dielectric_constant": 3.76, "static_dielectric_constant": 11.2, "mean_born_charges_e": {"Ga": 2.99, "Ge": 3.43, "In": 3.38, "O": -1.96, "Sn": 3.99}}, "run_times": ["r²SCAN+rVV10 relaxation, perturbation theory with a field and Allen–Feldman sums in our DFT code (98 atoms): 659 s on 16 vCPUs (AMD EPYC)."]}